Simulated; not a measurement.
{"title": "HCl replacing CF₃ on (*O)₃Si(CF₃), on α-cristobalite SiO₂(101) with 4.9 single silanols per nm²", "sort": "exchange of an end group", "process": "chemical etching, by neutral molecules or atoms in a vacuum, with no ions, light or solvent", "equation": "(*O)₃Si(CF₃) + HCl(g) → (*O)₃SiCl + CHF₃(g)", "notation": "A star marks an atom that is bound to the rest of the solid, a dot a dangling bond, and (g) one molecule or atom in the gas.", "surface": "α-cristobalite SiO₂(101) with 4.9 single silanols per nm². On the reacting Si atom, CF₃ took the place of OH.", "molecules": ["HCl, hydrogen chloride"], "series": [{"series": "A molecule breaks one of a surface atom's bonds (the proton's relay: none; the surface: α-cristobalite SiO₂(101) with 4.9 single silanols per nm²; the site: 1; the bond: to CF₃; the atom's end groups: (CF₃); the atom's bonds to the solid: 3)", "what_changes": "the etchant", "here": "HCl"}, {"series": "A molecule breaks one of a surface atom's bonds (the etchant: HCl; the proton's relay: none; the surface: α-cristobalite SiO₂(101) with 4.9 single silanols per nm²; the site: 1; the atom's bonds to the solid: 3; the kind of bond: an end group's)", "what_changes": "the atom's end groups", "here": "(CF₃), bond to CF₃"}, {"series": "A molecule breaks one of a surface atom's bonds (the etchant: HCl; the proton's relay: none; the atom's end groups: (CF₃); the atom's bonds to the solid: 3; the kind of bond: an end group's)", "what_changes": "the surface and its site", "here": "α-cristobalite SiO₂(101) with 4.9 single silanols per nm²; site 1; (*O)₃Si(CF₃); bond to CF₃"}], "method": {"slab": "The slab was cut from the bulk crystal, with two sheets of tetrahedra. Its lowest layers are held at the bulk's places, and their cut bonds are capped with H. Its top was annealed with the learned potential PET-MAD-S 1.6, and r²SCAN+rVV10 then chose among several forms. For this record DFT relaxed all but the 40 held atoms of the slab's 114 (Si₃₂CH₁₅O₆₃F₃), in a periodic cell of 12.86 by 12.86 Å at 99° (1.63 nm²) that is 25 Å high. The cell's sides and the held atoms' places were set beforehand, with our DFT code, another plane-wave PAW code.", "dft": "Plane-wave PAW DFT in VASP 6.6.1, with a cutoff of 500 eV, the Γ point alone, Gaussian smearing of 0.01 eV and a dipole correction. Each gas is one molecule in a box, at the same cutoff. The PAW datasets are VASP's C_GW_new, Cl_h, F_GW_new, H_GW, O_GW_new and Si, whose projectors are applied in real space on slabs. Structures were converged on r²SCAN+rVV10's own forces, to 0.03 eV/Å unless a doubt says otherwise, by our optimiser, in which a learned potential only chooses the next point. Each energy is then a single point from a fresh start, with its total moment held at a whole number. Where a closed shell on a slab had orbitals that polarise easily, or a narrow gap, a start with opposed moments was tried too, and a triplet if that won, if the gap was narrow or, in r²SCAN+rVV10, if one atom had filled and empty levels close together. A molecule with a small gap was tried at other total moments. Other methods began from r²SCAN+rVV10's moments, and on a slab kept an open shell's total. The lowest state is given, and that search can miss a lower one. The values in HSE06-D3(BJ), rev-vdW-DF2 and RPBE are such single points on r²SCAN+rVV10's structures, and not those methods' own minima or saddles. RPBE has no dispersion term, so can put a state that dispersion binds, as it does a large adsorbed molecule, far too high. Short launches in RPBE start each run, seed its spins, and print the charges of r²SCAN+rVV10's orbitals, which they then hold still. Their energies and forces, of which VASP can warn, aren't used. HSE06's exact exchange is on VASP's coarser grid (PRECFOCK = Fast), which by an estimate puts about 1% of such cases off by 0.02 to 0.05 eV, or over 10% of a small value.", "search": "Paths were searched with the potential PET-MAD (PET-MAD-S 1.6, learned from r²SCAN without spin), with D3(BJ) added. From 1 choice of reacting atoms it relaxed 153 poses with the bonds half made, tried to climb from 3 of them to saddles, and drove the bonds from 16 other starts, and found 5 paths, repeats included. 2 of the lowest paths were then tried in DFT. The record gives one that runs downhill from the gas if there is one, and otherwise the lowest, preferring those without side reactions. Each saddle has a negative curvature in DFT, and was followed down on both sides. A lower path, or another reaction altogether, may exist. Any barrier between the gas and the path's start wasn't searched for in DFT. Beside those counts, a second search from 22 new starts, with another learned potential, offered DFT one further path. The path that is given came from it. The lowest product was also sought by a second search, from new starts. DFT also relaxed an adsorbed form that an earlier search had met on this surface, for this step or another. That gave the adsorbed complex.", "clusters": "A value “on a cluster” is the slab's in HSE06-D3(BJ), plus the named method's less HSE06-D3(BJ)'s on CH4ClF3O3Si, which is cut from each structure around the reacting atoms, with H on its 3 cut bonds. A gas is its own cluster. Those runs are PySCF's, all-electron and scalar-relativistic (X2C), with density fitting and no counterpoise correction. The functionals are in x2c-TZVPPall with added diffuse functions, and the VV10 and rVV10 terms are evaluated on densities that were converged without them. CCSD(T) is on restricted Hartree–Fock orbitals in x2c-TZVPPall, with a frozen core, and without the empty natural orbitals that MP2 and HSE06 hardly fill. MP2 adds those orbitals and the step to x2c-QZVPPall with diffuse functions, without extrapolating. Whatever the cluster leaves out, such as most of a molecule's binding by dispersion, stays the hybrid's. As a test of the cut, the change from r²SCAN+rVV10 to HSE06-D3(BJ) in the barrier differs by 0.00 eV between cluster and slab, or 0% of that value. In six steps of deposition, ωB97M-V's values on a cluster lay a mean 0.07 eV (6%) from its values on the whole slab in our DFT code, mostly binding more, and 0.19 eV (25%) for one adsorption.", "zero_point_terms": "They are harmonic, from the vibrations of 10 atoms at and around the reacting bonds, with all the others held. DFT's are from central differences of 0.03 Å, which soften the turning of an X–H, so that a free H₂'s or HF's reads up to about 200i cm⁻¹. "}, "known_errors": ["Where 17 saddles from the same search were set against experiments, mostly for small molecules on silicon and metals, r²SCAN+rVV10's energy from the gas was off by 0.38 eV on average (70% of their mean size), and too low in 16. Against seven measured activation energies of eliminations from silanes, halodisilanes and germanes in the gas, r²SCAN+rVV10 with zero-point terms was off by 0.18 eV on average (8%), and missed our mark on the changes between like reactions (0.28 eV off, or about 100% of their mean size). On those molecules ωB97M-V (7%) and CCSD(T) (5%) met our marks. The highest step of one atom's removal didn't predict the measured activation energies of eight whole etches of Si and SiO₂, and missed our mark. Three of those, all by halogens or their atoms, had a stage for which no path to a stable product was found, and the other five were off by 0.8 eV on average (about 80%). These checks, and any counts of repeated searches, are from calculations in our DFT code, another code. The quickest 26 of 28 steps that were searched afresh in both codes had the same sort of outcome, though in one a search found only a part of the path. Their r²SCAN+rVV10 barriers and other energies differed by a mean 0.018 eV (under 2%), and by at most 0.05 eV but for two reaction energies (0.13 and 0.28 eV), whose searches probably found different products. The other 2 weren't compared.", "In a random 44 steps with a whole barrier, a harder search from another seed moved that by a mean 0.04 eV (3%), and lowered no highest saddle by over 0.05 eV, but in two it found only a barrier 0.3 or 0.5 eV (5 or 48%) higher. Of eight with a partial or stray path, it lowered one by 1.05 eV (75% of those barriers' mean). Of 11 with no barrier, it gave a saddle in one. ", "Energies are electronic ones, extrapolated to no smearing, with no zero-point, thermal or entropy terms and no spin–orbit coupling. They hold for this slab and coverage, and the slab's size wasn't varied for this case."], "reacting_bonds": {"mechanism_searched": "The reacting Si atom gains Cl, and the C atom from which it parts gains H.", "site_and_mechanism": "directly", "bonds_to_form": ["Si81–Cl115", "C111–H116"], "bonds_to_break": ["Cl115–H116", "Si81–C111"]}, "outcome": "One saddle was found on the path.", "values": [{"quantity": "barrier", "definition": "The energy of the saddle less that of the adsorbed complex. The path itself starts 0.21 eV above the latter, and no barrier between those two was calculated.", "eV": {"r²SCAN+rVV10": 2.63, "CCSD(T) on a cluster": 3.08, "HSE06-D3(BJ)": 2.79, "rev-vdW-DF2": 2.62, "RPBE": 2.81, "ωB97M-V on a cluster": 2.94}, "agreement": "The slab's 3 methods with dispersion span 0.17 eV, or 6% of r²SCAN+rVV10's value.", "zero_point_term_to_add_eV": {"r²SCAN+rVV10": -0.04}}, {"quantity": "saddle's energy from the gas", "definition": "The energy of the saddle less that of the reactants apart. It's negative where the saddle lies below the gas's level.", "eV": {"r²SCAN+rVV10": 2.21, "CCSD(T) on a cluster": 2.67, "HSE06-D3(BJ)": 2.39, "rev-vdW-DF2": 2.25, "RPBE": 2.74, "ωB97M-V on a cluster": 2.54}, "agreement": "The slab's 3 methods with dispersion agree on the sign, and span 0.18 eV, or 8% of r²SCAN+rVV10's value. RPBE, without dispersion, has the same sign as r²SCAN+rVV10.", "zero_point_term_to_add_eV": {"r²SCAN+rVV10": 0.01}}, {"quantity": "reverse barrier", "definition": "The energy of the saddle less that of the path's end.", "eV": {"r²SCAN+rVV10": 3.85, "CCSD(T) on a cluster": 4.36, "HSE06-D3(BJ)": 4.08, "rev-vdW-DF2": 3.79, "RPBE": 4.13, "ωB97M-V on a cluster": 4.19}, "agreement": "The slab's 3 methods with dispersion span 0.29 eV, or 8% of r²SCAN+rVV10's value.", "zero_point_term_to_add_eV": {"r²SCAN+rVV10": -0.16}}, {"quantity": "adsorption energy", "definition": "The energy of the adsorbed complex less that of the reactants apart. It's negative where the gas binds, before it reacts. Only places near the reacting sites were searched.", "eV": {"r²SCAN+rVV10": -0.42, "CCSD(T) on a cluster": -0.4, "HSE06-D3(BJ)": -0.4, "rev-vdW-DF2": -0.37, "RPBE": -0.07, "ωB97M-V on a cluster": -0.4}, "agreement": "The slab's 3 methods with dispersion agree on the sign, and span 0.05 eV, or 12% of r²SCAN+rVV10's value. RPBE, without dispersion, has the same sign as r²SCAN+rVV10.", "zero_point_term_to_add_eV": {"r²SCAN+rVV10": 0.06}}, {"quantity": "reaction energy", "definition": "The energy of the products apart less that of the reactants apart. It's negative where the step releases energy. The surface after was relaxed from this path's end, and may not be in its lowest form.", "eV": {"r²SCAN+rVV10": -1.28, "CCSD(T) on a cluster": -1.37, "HSE06-D3(BJ)": -1.38, "rev-vdW-DF2": -1.23, "RPBE": -1.37, "ωB97M-V on a cluster": -1.33}, "agreement": "The slab's 3 methods with dispersion agree on the sign, and span 0.15 eV, or 12% of r²SCAN+rVV10's value. RPBE, without dispersion, has the same sign as r²SCAN+rVV10.", "zero_point_term_to_add_eV": {"r²SCAN+rVV10": 0.16}}, {"quantity": "reaction energy before anything leaves", "definition": "The energy of the path's end less that of the reactants apart.", "eV": {"r²SCAN+rVV10": -1.64, "CCSD(T) on a cluster": -1.69, "HSE06-D3(BJ)": -1.7, "rev-vdW-DF2": -1.54, "RPBE": -1.4, "ωB97M-V on a cluster": -1.65}, "agreement": "The slab's 3 methods with dispersion agree on the sign, and span 0.16 eV, or 10% of r²SCAN+rVV10's value. RPBE, without dispersion, has the same sign as r²SCAN+rVV10.", "zero_point_term_to_add_eV": {"r²SCAN+rVV10": 0.17}}, {"quantity": "desorption energy of what leaves", "definition": "The energy of the products apart less that of the path's end. It includes the surface's relaxation afterwards, and no barrier to it was searched for.", "eV": {"r²SCAN+rVV10": 0.36, "CCSD(T) on a cluster": 0.31, "HSE06-D3(BJ)": 0.32, "rev-vdW-DF2": 0.32, "RPBE": 0.03, "ωB97M-V on a cluster": 0.32}, "agreement": "The slab's 3 methods with dispersion agree on the sign, and span 0.04 eV, or 11% of r²SCAN+rVV10's value.", "zero_point_term_to_add_eV": {"r²SCAN+rVV10": -0.02}}], "rate_constants": {"about": "log₁₀ of rates in s⁻¹ over one saddle at one site, by harmonic transition-state theory. Each takes its method's energies, and r²SCAN+rVV10's quantum vibrations of the atoms that the zero-point terms cover, with those under 50 cm⁻¹ raised to that. The spread is that of the methods with dispersion. It isn't the whole error, since tunnelling, other paths, anharmonic motion and the other atoms' entropy are left out. None is given where a barrier is too low for the theory, or from a molecule that the method binds by under 3kT. They haven't been checked against measurements, and aren't rates of growth or etching.", "tables": [{"of": "From the gas over the saddle. It's for a free site and an ideal gas at 1 Torr, and holds while adsorbed molecules mostly desorb again. None is given where they would mostly fill the site.", "rates": [{"celsius": 25, "log10_per_second": {"r²SCAN+rVV10": -34.7, "CCSD(T) on a cluster": -42.5, "HSE06-D3(BJ)": -37.6, "rev-vdW-DF2": -35.3, "RPBE": -43.6, "ωB97M-V on a cluster": -40.2}, "spread_in_decades": 7.8}, {"celsius": 250, "log10_per_second": {"r²SCAN+rVV10": -18.5, "CCSD(T) on a cluster": -23.0, "HSE06-D3(BJ)": -20.2, "rev-vdW-DF2": -18.8, "RPBE": -23.6, "ωB97M-V on a cluster": -21.6}, "spread_in_decades": 4.5}, {"celsius": 600, "log10_per_second": {"r²SCAN+rVV10": -9.8, "CCSD(T) on a cluster": -12.5, "HSE06-D3(BJ)": -10.8, "rev-vdW-DF2": -10.0, "RPBE": -12.8, "ωB97M-V on a cluster": -11.7}, "spread_in_decades": 2.7}]}, {"of": "From the adsorbed complex over the saddle. The molecule can desorb instead, so this doesn't rank gases by how readily they react.", "rates": [{"celsius": 25, "log10_per_second": {"r²SCAN+rVV10": -31.4, "CCSD(T) on a cluster": -39.0, "HSE06-D3(BJ)": -34.1, "rev-vdW-DF2": -31.2, "RPBE": null, "ωB97M-V on a cluster": -36.7}, "spread_in_decades": 7.8}, {"celsius": 250, "log10_per_second": {"r²SCAN+rVV10": -12.6, "CCSD(T) on a cluster": -16.9, "HSE06-D3(BJ)": -14.1, "rev-vdW-DF2": -12.5, "RPBE": null, "ωB97M-V on a cluster": -15.6}, "spread_in_decades": 4.4}, {"celsius": 600, "log10_per_second": {"r²SCAN+rVV10": -2.6, "CCSD(T) on a cluster": -5.2, "HSE06-D3(BJ)": -3.5, "rev-vdW-DF2": -2.5, "RPBE": null, "ωB97M-V on a cluster": -4.4}, "spread_in_decades": 2.7}]}, {"of": "Backwards from the path's end over the saddle. The molecule can desorb instead, so this doesn't rank gases by how readily they react.", "rates": [{"celsius": 25, "log10_per_second": {"r²SCAN+rVV10": -50.6, "CCSD(T) on a cluster": -59.3, "HSE06-D3(BJ)": -54.6, "rev-vdW-DF2": -49.6, "RPBE": null, "ωB97M-V on a cluster": -56.4}, "spread_in_decades": 9.7}, {"celsius": 250, "log10_per_second": {"r²SCAN+rVV10": -23.7, "CCSD(T) on a cluster": -28.6, "HSE06-D3(BJ)": -25.9, "rev-vdW-DF2": -23.1, "RPBE": null, "ωB97M-V on a cluster": -27.0}, "spread_in_decades": 5.5}, {"celsius": 600, "log10_per_second": {"r²SCAN+rVV10": -9.3, "CCSD(T) on a cluster": -12.3, "HSE06-D3(BJ)": -10.7, "rev-vdW-DF2": -9.0, "RPBE": null, "ωB97M-V on a cluster": -11.3}, "spread_in_decades": 3.3}]}]}, "notes": ["A separate search over sites and conformers found no product of this equation alone that lies more than 0.05 eV below this path's."], "states": {"about": "All of these are r²SCAN+rVV10's, unless a key names another method. An atom's number is its place in the cell, and a bonded neighbour is any atom within about 1.3 times the sum of the covalent radii, which at a saddle can be a mere contact. Energies count from the surface before the step, with any arriving gas far away. An imaginary wavenumber is from DFT's curvature along a direction that the optimiser's model gave, so its size is roughly a lower limit. Stiff vibrations are the harmonic ones above 1300 cm⁻¹, of the atoms around the reacting bonds alone. A slab's gap and edges are those of the whole thin slab at its k-points, surface states and underside included, so they aren't the material's own. Where a molecule has no bound empty level, its LUMO is a state of its box. The dipole is the whole cell's, and is positive where its positive end is on top. Bader's charges are from VASP's smooth valence density, in basins that critic2 found, and in tests lay up to 0.23 e from those of our DFT code (about 6% of Si's, and 10% of H's). ", "in_order": [{"state": "the surface before the step", "is": "a minimum", "lengths_Å": {"Si81–C111": 1.92}, "bonded_neighbours_Å": {"Si81": "O85 1.61, O57 1.61, O78 1.61, C111 1.92", "C111": "F112 1.35, F113 1.35, F114 1.37, Si81 1.92"}, "bader_charges_e": {"Si81": 3.15, "C111": 1.25}, "gap_eV": {"r²SCAN+rVV10": 6.75, "HSE06-D3(BJ)": 7.87}, "band_edges_from_the_vacuum_eV": {"r²SCAN+rVV10": {"highest_filled": -8.4, "lowest_empty": -1.65}, "HSE06-D3(BJ)": {"highest_filled": -9.34, "lowest_empty": -1.47}}, "dipole_e_Å": -0.25}, {"state": "the arriving gas", "is": "a molecule of HCl", "lengths_Å": {"Cl115–H116": 1.28}, "stiff_vibrations_per_cm": [2979], "bonded_neighbours_Å": {"Cl115": "H116 1.28", "H116": "Cl115 1.28"}, "bader_charges_e": {"Cl115": -0.3, "H116": 0.3}, "homo_lumo_gap_eV": {"r²SCAN+rVV10": 7.79, "HSE06-D3(BJ)": 8.3}}, {"state": "the adsorbed complex", "is": "a minimum off the path, the lowest that was found with the gas whole, which may lie at another site", "energy_eV": -0.42, "lengths_Å": {"Cl115–H116": 1.3, "H116–O97": 1.91, "Cl115–H102": 2.58}, "stiff_vibrations_per_cm": [2656], "bonded_neighbours_Å": {"O97": "H101 0.97, Si73 1.63", "H102": "O98 0.97", "Cl115": "H116 1.30", "H116": "Cl115 1.30"}, "bader_charges_e": {"O97": -1.47, "H102": 0.67, "Cl115": -0.39, "H116": 0.39, "sum over the atoms from the gas": 0.0}, "gap_eV": {"r²SCAN+rVV10": 6.53, "HSE06-D3(BJ)": 7.43}, "dipole_e_Å": -0.33}, {"state": "the path's start", "is": "a minimum", "energy_eV": -0.21, "lengths_Å": {"Si81–Cl115": 4.82, "C111–H116": 3.25, "Cl115–H116": 1.28, "Si81–C111": 1.92}}, {"state": "the saddle", "is": "a saddle", "energy_eV": 2.21, "lengths_Å": {"Si81–Cl115": 2.86, "C111–H116": 1.33, "Cl115–H116": 1.75, "Si81–C111": 2.46}, "angles_deg": {"H116–Cl115–Si81": 38, "C111–Si81–Cl115": 68, "Cl115–H116–C111": 154, "Si81–C111–H116": 48}, "imaginary_wavenumber_per_cm": 800, "stiff_vibrations_per_cm": [1607], "bonded_neighbours_Å": {"Si81": "O78 1.57, O85 1.58, O57 1.60, H116 1.85", "C111": "F113 1.33, F114 1.34, F112 1.34, H116 1.33", "Cl115": "none", "H116": "C111 1.33, Si81 1.85"}, "bader_charges_e": {"Si81": 3.14, "C111": 1.73, "Cl115": -0.63, "H116": 0.08}, "gap_eV": {"r²SCAN+rVV10": 4.12, "HSE06-D3(BJ)": 5.04}, "dipole_e_Å": -0.38}, {"state": "the path's end", "is": "a minimum", "energy_eV": -1.64, "lengths_Å": {"Si81–Cl115": 2.03, "C111–H116": 1.09, "Cl115–H116": 3.26, "Si81–C111": 5.36}, "stiff_vibrations_per_cm": [1362, 1393, 3131], "bonded_neighbours_Å": {"Si81": "O85 1.61, O78 1.62, O57 1.62, Cl115 2.03", "C111": "H116 1.09, F112 1.33, F113 1.34, F114 1.36", "Cl115": "Si81 2.03", "H116": "C111 1.09"}, "bader_charges_e": {"Si81": 3.18, "C111": 1.8, "Cl115": -0.75, "H116": 0.19}, "gap_eV": {"r²SCAN+rVV10": 6.73, "HSE06-D3(BJ)": 7.76}, "dipole_e_Å": -0.26}, {"state": "the surface after the step", "is": "a minimum", "lengths_Å": {"Si81–Cl115": 2.04}, "bonded_neighbours_Å": {"Si81": "O85 1.61, O78 1.61, O57 1.61, Cl115 2.04", "Cl115": "Si81 2.04"}, "bader_charges_e": {"Si81": 3.18, "Cl115": -0.76}, "gap_eV": {"r²SCAN+rVV10": 6.65, "HSE06-D3(BJ)": 7.71}, "band_edges_from_the_vacuum_eV": {"r²SCAN+rVV10": {"highest_filled": -8.24, "lowest_empty": -1.6}, "HSE06-D3(BJ)": {"highest_filled": -9.15, "lowest_empty": -1.44}}, "dipole_e_Å": -0.15}, {"state": "the leaving gas", "is": "a molecule of CHF₃", "lengths_Å": {"C111–H116": 1.09}, "stiff_vibrations_per_cm": [1366, 1367, 3103], "bonded_neighbours_Å": {"C111": "H116 1.09, F114 1.34, F113 1.34, F112 1.34", "H116": "C111 1.09"}, "bader_charges_e": {"C111": 1.89, "H116": 0.11}, "homo_lumo_gap_eV": {"r²SCAN+rVV10": 9.82, "HSE06-D3(BJ)": 10.62}}]}, "structures": {"about": "Positions in Å of the reacting groups and the atoms that hold them, with the vacuum along +z. The minima and saddles are r²SCAN+rVV10's. The slab is periodic in its plane, so two bonded atoms may be printed a cell apart.", "the path's start": "O57 5.29 11.13 11.69; O78 3.73 13.10 12.44; Si81 5.11 12.33 12.74; O85 6.36 13.34 12.83; C111 4.96 11.62 14.51; F112 6.04 10.91 14.90; F113 4.79 12.61 15.45; F114 3.88 10.80 14.65; Cl115 3.82 15.68 15.96; H116 4.46 14.59 15.74", "the saddle": "O57 5.36 11.16 11.86; O78 3.75 13.11 12.32; Si81 5.14 12.49 12.72; O85 6.46 13.34 12.86; C111 4.87 11.09 14.73; F112 6.08 10.54 14.61; F113 4.58 11.17 16.02; F114 3.95 10.32 14.15; Cl115 4.36 14.04 15.00; H116 4.75 12.40 14.53", "the path's end": "O57 5.28 11.17 11.66; O78 3.72 13.13 12.42; Si81 5.07 12.33 12.77; O85 6.32 13.34 12.83; C111 2.60 8.72 15.86; F112 2.48 7.52 16.43; F113 3.05 9.59 16.77; F114 1.34 9.12 15.51; Cl115 4.86 11.50 14.61; H116 3.25 8.69 14.99"}, "run_times": ["relaxations with the learned potential PET-MAD and D3(BJ) (114 atoms): 111 s on 8 vCPUs (Intel Xeon).", "search for the step's paths with the learned potential PET-MAD and D3(BJ) (116 atoms): 3,693 s on 16 vCPUs (AMD EPYC).", "starts for a second search with the learned potential PET-MAD and D3(BJ) (116 atoms): 493 s on 8 vCPUs (AMD EPYC).", "searches for saddles and their ends with a learned potential, and not DFT (116 atoms): 240 s on one shared H100.", "single points on a second search's paths with the learned potential PET-MAD and D3(BJ) (116 atoms): 169 s on 4 vCPUs (AMD EPYC).", "search for the lowest product with the learned potential PET-MAD and D3(BJ) (116 atoms): 324 s on 16 vCPUs (AMD EPYC).", "first guesses at the step's saddles with the learned potential PET-MAD and D3(BJ) (116 atoms): 313 s on 16 vCPUs (Intel Xeon).", "relaxations with a learned potential, and not DFT (111 atoms): 37 s on one shared H100.", "checks of the proposed structures with the learned potential PET-MAD and D3(BJ) (116 atoms): 59 s on 8 vCPUs (AMD EPYC).", "single points of a molecule or a capped cluster in HSE06-D3(BJ), ωB97M-V, r²SCAN+rVV10, in a triple-zeta basis, in PySCF, 7 runs (2 to 13 atoms): 6 to 217 s each on 8 vCPUs (AMD EPYC).", "CCSD(T) of a molecule or a capped cluster in a triple-zeta basis, with MP2 in a quadruple-zeta one, in PySCF, 4 runs (11 to 13 atoms): 210 to 535 s each on 16 vCPUs (AMD EPYC, Intel Xeon).", "CCSD(T) of a molecule or a capped cluster in a triple-zeta basis, with MP2 in a quadruple-zeta one, in PySCF, 3 runs (2 to 8 atoms): 8 to 38 s each on 8 vCPUs (AMD EPYC)."]}